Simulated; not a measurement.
{"formula": "ZrRh2IrB", "space_group": "P4/mmm", "property": "optical response and colour of a metal", "method": {"name": "r²SCAN", "program": "dft", "known_error": "In our tests on 21 metals, its reflectance near 633 nm missed the measured one by 4 percentage points in the median, but by 19 to 28 in copper, TiN and AuAl₂, and in an earlier test by 38 in VN."}, "notes": ["The spectrum is that of independent particles, without local fields or spin–orbit coupling. The free electrons' damping isn't calculated, but taken as 0.1 eV. The transitions between bands are smeared by 0.1 eV, and their lifetimes, which would smooth peaks and dips, are left out.", "A reflectance is a flat surface's at normal incidence, and the colour is that of its mirror reflection in daylight. They and ε are means over polarisations. The film is free-standing and has that mean ε, and the sunlight is AM1.5G. The sphere is far smaller than the wavelength, and a value for a range is a mean over photon energy. The dip is the lowest clear local minimum from 390 to 750 nm, and its place is only rough."], "caution": "Some of these results are doubtful; see the notes after them.", "values": {"unscreened_plasma_energy_of_free_electrons_eV": null, "polarisation_of_plasmon_and_onset": "none, as they are those of the mean ε", "lowest_plasmon_eV": null, "interband_onset_eV": null, "reflectance_percent": {"450 nm": 58, "550 nm": 46, "633 nm": 42, "650 nm": 42}, "permittivity_at_633_nm": {"ε1": 13, "ε2": 13}, "dip_in_reflectance": {"wavelength_nm": 630, "reflectance_percent": 42}, "interband_ε2": {"0.5 eV": 22, "0.75 eV": 29, "1 eV": 33, "1.25 eV": 40, "1.5 eV": 24, "2 eV": 12, "3 eV": 32, "5 eV": 11}, "colour_CIELAB": {"L*": 74, "a*": 0, "b*": -11, "C*": 11}, "sunlight_absorbed_by_an_opaque_piece_percent": 47, "daylight_through_a_10_nm_film_percent": 24, "width_of_hyperbolic_range_eV": 0.0, "absorption_of_a_small_sphere_in_water_um2_per_um3": {"400 to 700 nm": 5.9, "700 to 1350 nm": 4.1}, "mean_interband_ε2_from_800_to_2500_nm": 31}, "structure": {"cell": {"a": 4.128, "c": 4.114}, "sites": [["Zr", "1a", 0, 0, 0], ["Rh", "2e", 0, 0.5, 0.5], ["Ir", "1c", 0.5, 0.5, 0], ["B", "1d", 0.5, 0.5, 0.5]], "relaxed_in": "r²SCAN", "starting_structure": "a calculated one from the Alexandria database"}, "ground_state": {"method": "r²SCAN", "program": "dft", "energy_above_hull_meV_per_atom": 81, "magnetic_order": "none"}, "notes_on_the_results": {"notes": ["In this method it is a semimetal, whose few free carriers depend on how the Fermi level is smeared. Their plasma energy comes out about 0.8 eV (0.7 across c and 1.1 along c), which is too rough to count as a value, and the plasmon gets none either.", "Up to 8 eV, the mean ε₂ of the transitions between bands has local peaks of 42 at 1.2 eV and 33 at 2.9 eV. It is already over 1 at 0.3 eV, the lowest energy that is looked at, so no onset is given.", "Between 0.5 and 5 eV, a small sphere of it in water absorbs with its most prominent peak at 1.60 eV, where its cross-section for each volume is 7.0 μm² per μm³ and ε is 6.3 + 14i for the polarisation that absorbs most. By 5 eV that cross-section has risen further, to 47. The sphere's plasmon needs ε₁ near −3.5 and a small ε₂.", "From 7.23 eV to 7.54 eV, ε₁ is negative for one polarisation and positive for another, and that is the widest of several such stretches. But to count as hyperbolic it has to be larger in size than ε₂ in both, and no such range is 0.05 eV wide. Within that stretch it comes nearest at 7.36 eV, where ε is 0.40 + 6.4i across c and −0.54 + 6.7i along c.", "The remaining notes are on the crystal's structure and ground state.", "The ground state's bands, in r²SCAN, touch or overlap only slightly, and that functional can close a real gap."]}, "run_times": {"this_property": ["r²SCAN single point with independent-particle optics (5 atoms, 864 k-points, 78 bands, k·p interpolation between the k-points): 71 s on 4 vCPUs (Intel Xeon)."]}}